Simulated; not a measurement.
{"formula": "AgFe2S3", "space_group": "Cmce", "property": "electronic permittivity and Born charges", "method": {"name": "HSE06 perturbation theory, with the ions held, on the structure from r²SCAN, in its magnetic order", "program": "dft", "known_error": "In our tests of HSE06 on 15 magnetic insulators, beside four in which it gave no value or didn't finish, the electronic permittivity was typically 6% from the measured one, and no crystal's mean error was much over 10%, except in two compounds of Eu, whose values were 20 and 51% too high."}, "notes": ["The indices and the reflectance, at normal incidence, hold well below the gap and above the vibrations, and the polarisability is by Clausius and Mossotti's relation. A single permittivity is a mean over directions, and the single index and the reflectance follow from the mean electronic permittivity. The principal indices are listed lowest first, and the birefringence is their spread.", "Tensors have x along a and y in the plane of a and b, and a Born tensor is that of the atom at its site's listed position, with a row for each direction of the field. An element's sites are numbered in the structure's order.", "The structure's stability wasn't tested in HSE06.", "The remaining notes are on the crystal's structure and ground state.", "A real form can lie above another if it is made at high pressure or temperature. DFT can also misrank two forms, as r²SCAN puts rutile above anatase, and hcp Co above bcc.", "r²SCAN's large moments can open a gap in a chalcogenide or pnictide of Fe, Co or Ni that is really a metal, as FeSe is, though a real gap may also be over twice as wide.", "r²SCAN can choose the wrong magnetic order, or give one to a crystal that really has none."], "caution": "Some of these results are doubtful; see the notes after them.", "structure": {"cell": {"a": 11.589, "b": 6.589, "c": 12.943}, "sites": [["Ag", "8f", 0, 0.1451, 0.1956], ["Fe", "16g", 0.1648, 0.1592, 0.4372], ["S", "8f", 0, 0.2082, 0.876], ["S", "16g", 0.1768, 0.172, 0.6144]], "relaxed_in": "r²SCAN", "starting_structure": "a measured one from the Crystallography Open Database"}, "values": {"electronic_permittivity": 7.83, "refractive_index": 2.8, "principal_refractive_indices": [2.57, 2.712, 3.089], "birefringence": 0.519, "reflectance_below_the_gap": 0.224, "electronic_polarisability_Å3_per_formula_unit": 20.5, "electronic_permittivity_tensor": [[7.35, 0, 0], [0, 9.54, 0], [0, 0, 6.6]], "born_charges_e": [{"site": "Ag", "mean": 1.16, "tensor": [[0.94, 0, 0], [0, 1.14, -0.11], [0, -0.03, 1.4]]}, {"site": "Fe", "mean": 1.55, "tensor": [[2.59, 0.06, 0.32], [0.69, 1.25, 1.02], [0.49, 0.08, 0.81]]}, {"site": "S1", "mean": -1.95, "tensor": [[-2.96, 0, 0], [0, -1.34, -0.48], [0, -0.56, -1.56]]}, {"site": "S2", "mean": -1.15, "tensor": [[-1.58, -0.59, 0.33], [-1.16, -1.15, -1.28], [0.44, -0.5, -0.73]]}]}, "ground_state": {"method": "r²SCAN", "program": "dft", "energy_above_hull_meV_per_atom": 6, "magnetic_order": "antiferromagnetic"}, "notes_on_the_results": {"notes": ["Where the gap without exact exchange is narrow or closed, as it is here, HSE06's electronic permittivity can be far off.", "The remaining notes are on the crystal's structure and ground state.", "The crystal lies 6 meV per atom above another structure of this formula, a measured one (COD 9013697) in space group P2_1/c."]}, "run_times": {"this_property": ["HSE06 single point (24 atoms, 16 k-points, spin-polarised): 1.8 min on 16 vCPUs (AMD EPYC).", "HSE06 DFPT permittivity and Born charges with their ground state (24 atoms, 16 k-points, further k-points of its own for the field's response, spin-polarised): 11 min on 32 vCPUs (AMD EPYC).", "Together these used 6.4 vCPU-hours."]}}